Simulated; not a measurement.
{"formula": "PbPrO2Cl", "space_group": "P2_1/m", "property": "Bader charges", "method": {"name": "r²SCAN, with Bader's analysis of the density", "program": "our DFT code", "known_error": "In our tests on ten compounds of lanthanides with 4f in the core, our DFT code's charge on the lanthanide was 0.03 to 0.08 e higher than VASP's, and no other element's differed by more."}, "notes": ["Sites are numbered by element in the order of the structure's list, and are given only where an element's atoms differ by 0.05 e or more.", "A Bader charge is not an oxidation state: in a salt it's usually smaller, and in an alloy it also counts how the atoms share the space.", "Our own script averages the atoms' charges, and gives any maximum of the density on a bond between two like atoms of a non-metal or metalloid to those atoms.", "The values leave out spin–orbit coupling.", "The remaining notes are on the crystal's structure and ground state.", "Pr is calculated as trivalent, with its 4f electrons held in the core, so their moment and levels are left out. Its PAW file is pslibrary's, regenerated with an added f projector that was set by agreement with VASP.", "Pr's filled 4f level can really lie above the anions' bands, and narrow the gap greatly.", "The gap in r²SCAN is usually too narrow, unless a real 4f level lies inside it.", "With spin–orbit coupling a gap in r²SCAN is usually too narrow, so it needn't be nearer the real one than the gap without.", "The ground state's values with spin–orbit coupling are our DFT code's without it, plus the changes that VASP finds in r²SCAN, since our DFT code can't add it with our PAW files that hold 4f electrons in the core."], "caution": "The crystal's structure or ground state is in some doubt; see the notes after the results.", "values": {"mean_charges_e": {"Pb": 1.31, "Pr": 2.17, "O": -1.33, "Cl": -0.82}, "charges_of_unlike_sites_e": {"O1": -1.29, "O2": -1.37}, "mean_basin_volumes_Å3": {"Pb": 29.2, "Pr": 18.7, "O": 15.2, "Cl": 33.0}}, "structure": {"cell": {"a": 6.95, "b": 4.067, "c": 8.354, "beta": 108.55}, "sites": [["Pb", "2e", 0.1779, 0.25, 0.4259], ["Pr", "2e", 0.1714, 0.25, 0.9199], ["O", "2e", 0.0092, 0.25, 0.6258], ["O", "2e", 1.001, 0.25, 0.1257], ["Cl", "2e", 0.5526, 0.25, 0.8366]], "relaxed_in": "r²SCAN", "starting_structure": "a calculated one from the Alexandria database"}, "ground_state": {"method": "r²SCAN", "program": "our DFT code", "energy_above_hull_meV_per_atom": 18, "magnetic_order_without_4f_moments": "none"}, "notes_on_the_results": {"notes": ["The remaining notes are on the crystal's structure and ground state.", "The ground state's band edges weren't searched for again with spin–orbit coupling, so its gap with that may be too wide."]}, "run_times": {"this_property": ["Our DFT code, r²SCAN single point with Bader charges (10 atoms, 168 k-points): 30 s on 4 vCPUs (Intel Xeon)."]}}